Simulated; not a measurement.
{"formula": "In3Se4", "space_group": "C2/m", "property": "optical response and colour of a metal", "method": {"name": "r²SCAN+rVV10", "program": "dft", "known_error": "In our tests on 21 metals, its reflectance near 633 nm missed the measured one by 4 percentage points in the median, but by 19 to 28 in copper, TiN and AuAl₂, and in an earlier test by 38 in VN."}, "notes": ["The spectrum is that of independent particles, without local fields or spin–orbit coupling. The free electrons' damping isn't calculated, but taken as 0.1 eV. The transitions between bands are smeared by 0.1 eV, and their lifetimes, which would smooth peaks and dips, are left out.", "A reflectance is a flat surface's at normal incidence, and the colour is that of its mirror reflection in daylight. They and ε are means over polarisations. The film is free-standing and has that mean ε, and the sunlight is AM1.5G. The sphere is far smaller than the wavelength, and a value for a range is a mean over photon energy.", "The lowest plasmon is taken as the first energy at which ε₁ rises through zero with an ε₂ under 2, or under 5 if that zero is sharp. The strongest peak of energy loss can lie far higher."], "caution": "The crystal's structure or ground state is in some doubt; see the notes after the results.", "values": {"unscreened_plasma_energy_of_free_electrons_eV": 2.74, "least_unscreened_plasma_energy_over_polarisations_eV": 1.49, "polarisation_of_plasmon_and_onset": "in the direction in which the crystal conducts best", "lowest_plasmon_eV": 1.04, "interband_onset_eV": 0.38, "width_of_clear_window_above_plasmon_eV": 0.24, "reflectance_percent": {"450 nm": 32, "550 nm": 34, "633 nm": 30, "650 nm": 29}, "permittivity_at_633_nm": {"ε1": 10, "ε2": 4.7}, "interband_ε2": {"0.5 eV": 8.6, "0.75 eV": 4.7, "1 eV": 2.6, "1.25 eV": 2.6, "1.5 eV": 4.3, "2 eV": 4.8, "3 eV": 7.7, "5 eV": 10}, "colour_CIELAB": {"L*": 64, "a*": -4, "b*": 1, "C*": 4}, "sunlight_absorbed_by_an_opaque_piece_percent": 67, "daylight_through_a_10_nm_film_percent": 46, "width_of_hyperbolic_range_eV": 0.42, "absorption_of_a_small_sphere_in_water_um2_per_um3": {"400 to 700 nm": 8.7, "700 to 1350 nm": 6.2}, "mean_interband_ε2_from_800_to_2500_nm": 4.1}, "structure": {"cell": {"a": 14.485, "b": 3.972, "c": 6.841, "beta": 113.22}, "sites": [["In", "2a", 0, 0, 0], ["In", "4i", 0.2698, 0, 0.289], ["Se", "4i", 0.1241, 0, 0.4575], ["Se", "4i", 0.3609, 0, 0.0048]], "relaxed_in": "r²SCAN+rVV10", "starting_structure": "a calculated one from the Alexandria database"}, "ground_state": {"method": "r²SCAN+rVV10", "program": "dft", "energy_above_hull_meV_per_atom": 50, "magnetic_order": "none"}, "notes_on_the_results": {"notes": ["The free electrons' plasma energy is 2.74 eV (3.5 along b, 2.8 along a and 1.5 perpendicular to the ab plane). The plasmon is given for light polarised in the direction in which the crystal conducts best. With the transitions between bands, the lowest plasmon lies at 1.04 eV, where that polarisation's ε₁ rises through zero and ε₂, with the free electrons' part, is 1.6.", "Up to 8 eV, the mean ε₂ of the transitions between bands has local peaks of 8.6 at 0.5 eV and 12 at 4.6 eV. For light polarised in the direction in which the crystal conducts best, the ε₂ of the transitions between bands first reaches 1 at 0.38 eV. It stays under 1 from the plasmon up to 1.28 eV, which is a clear window of 0.24 eV.", "At 633 nm, depending on the polarisation, the reflectance runs from 28 to 33%, a contrast of 5 points.", "Between 0.5 and 5 eV, a small sphere of it in water absorbs with its most prominent peak at 0.93 eV, where its cross-section for each volume is 21 μm² per μm³ and ε is −3.2 + 2.0i for the polarisation that absorbs most. By 5 eV that cross-section has risen further, to 46. The sphere's plasmon needs ε₁ near −3.5 and a small ε₂.", "From 0.55 eV to 0.97 eV the crystal is hyperbolic: ε₁ is negative for one polarisation and positive for another, and in both larger in size than ε₂. The loss matters least at 0.83 eV, where ε is −7.1 + 2.7i along b and 7.3 + 2.7i nearly perpendicular to the ab plane. Its lower end is set by the positive ε₁, and just beyond it ε is 5.0 + 5.1i nearly perpendicular to the ab plane. Its upper end is set by the negative ε₁, and just beyond it ε is −1.7 + 1.8i along b.", "The remaining notes are on the crystal's structure and ground state.", "Another structure of this formula, one from Alexandria in space group R-3m, lies 38 meV per atom below the crystal."]}, "run_times": {"this_property": ["r²SCAN+rVV10 single point with independent-particle optics (7 atoms, 384 k-points, 104 bands, k·p interpolation between the k-points): 34 s on 16 vCPUs (AMD EPYC)."]}}